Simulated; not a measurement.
{"material": "amorphous Si₇₄H₂₆ at 1.986 g/cm³", "family": "covalent amorphous films", "design": {"base": "Si", "second": "H", "second_percent": 26, "third": null, "third_percent": 0, "fourth": null, "fourth_percent": 0, "packing": 90}, "nominal_atomic_percent": {"H": 26.0, "Si": 74.0}, "method": "One cell of this glass, which learned potentials quenched from the melt and DFT then relaxed. One cell's values scatter about the glass's. Springs hindered gas molecules from forming while it was hot, and where there is Si they also hinder any O from bonding to C or H. The density is an input. So fast a quench leaves far more dangling bonds than a real film has, and the composition may really crystallise or unmix. VASP then calculated the cells in r²SCAN+rVV10 at one k-point, without spin. A cell counts as relaxed if no force is over 0.15 eV/Å. A learned potential proposes how the ions follow a strain or a field, and directions in which it slides are pinned. That can leave one cell's modulus a fifth too high. The moduli are Voigt's averages, an upper bound. Neighbours are counted within 0.4 Å of the sum of their covalent radii but not across four-membered rings, and their means are over the atoms other than hydrogen. The mean bond length averages each kind of bond's median, and leaves out bonds to hydrogen. The formation energy is from the elements' crystals and molecules, whose runs had their own cutoff and k-meshes, with no correction. The electrons' responses are plain r²SCAN's. The spectrum is of independent electrons on a finer mesh, with the empty bands raised by HSE06's shift. The index is at 633 nm, from ε∞ in a finite field, with that spectrum's dispersion. A defect's absorption can pull a cell's index below √ε∞.", "check_against_measurements": {"summary": "Against measurements on deposited films, at their measured densities, this method's mean error, and its root-mean-square error in a change, were: Young's modulus 15% high and 31% (9 cases, and 4 with no value); index 31% high and 76% (10 cases, and 7 with no value); dielectric constant κ 4% low and 23% (13 cases, and 1 with no value). Over amorphous materials of all sorts, they were 1% high and 2% for 50 bond lengths, and 1% high and 13% for 53 coordination numbers. The index did no better than predicting no change. No formation energy or thermal conductivity was compared.", "properties": {"Young's modulus": {"bar": "missed, with an error in a change of 31%, against a bar of 22% and 143% for predicting no change", "least_change_taken_as_resolved": "37%"}, "dielectric constant κ": {"bar": "missed, with an error in a change of 23%, against a bar of 15% and 40% for predicting no change", "least_change_taken_as_resolved": "27%"}, "mean bond length": {"bar": "missed, with an error in a change of 2.7% among films, against a bar of 2% and 22% for predicting no change", "least_change_taken_as_resolved": "4%"}, "mean coordination number": {"bar": "missed, with an error in a change of 13% (15% among films), against a bar of 10% and 69% for predicting no change", "least_change_taken_as_resolved": "17%"}}, "failed": {"refractive index": "an error in a change of 76%, against a bar of 3.5% and 18% for predicting no change"}}, "atoms_in_the_cell": {"H": 32, "Si": 91}, "density_g_per_cm3": 1.986, "youngs_modulus_gpa": 74.095, "mean_coordination": 3.978, "mean_bond_length_angstrom": 2.359, "formation_energy_ev_per_atom": 0.215, "pressure_gpa": -0.087, "bulk_modulus_gpa": 45.901, "shear_modulus_gpa": 30.096, "failures": [], "structure_from_the_learned_potential": {"cubic_cell_side_angstrom": 12.934, "positions_angstrom": {"H": [[6.537, 12.07, 3.751], [8.426, 1.3, 10.064], [6.222, 12.886, 10.758], [9.027, 1.723, 6.666], [11.401, 11.713, 10.637], [10.541, 1.275, 8.5], [3.96, 11.461, 1.536], [7.924, 1.335, 1.382], [11.213, 3.026, 0.811], [8.467, 11.348, 9.283], [4.953, 0.579, 1.966], [5.532, 9.972, 1.29], [12.625, 11.9, 0.974], [7.028, 0.785, 6.702], [7.343, 1.429, 4.355], [8.875, 6.677, 1.122], [9.34, 1.379, 3.097], [11.427, 1.115, 10.684], [1.042, 0.892, 6.232], [9.592, 12.64, 1.336], [8.374, 9.699, 11.237], [10.667, 9.806, 0.821], [9.313, 8.884, 2.792], [9.925, 9.561, 9.513], [6.543, 12.462, 8.512], [10.433, 3.212, 3.684], [9.216, 3.943, 6.304], [9.033, 3.042, 8.558], [9.028, 7.777, 11.587], [6.257, 10.637, 11.493], [5.638, 12.51, 0.093], [0.397, 2.716, 2.306]], "Si": [[2.491, 4.248, 4.034], [7.021, 9.387, 11.749], [7.76, 6.316, 7.903], [2.641, 9.535, 12.298], [2.867, 2.709, 5.994], [6.773, 7.861, 4.403], [1.218, 0.127, 7.512], [2.097, 8.691, 8.495], [7.146, 8.202, 6.725], [9.385, 9.107, 6.419], [8.003, 5.851, 4.176], [12.787, 11.165, 10.542], [5.524, 4.834, 1.28], [10.264, 6.223, 3.895], [3.477, 2.771, 9.605], [2.218, 5.465, 12.568], [11.991, 7.054, 0.896], [8.013, 4.809, 6.212], [2.024, 6.4, 9.062], [10.622, 8.855, 8.393], [1.625, 12.747, 10.745], [4.467, 1.592, 2.947], [7.52, 4.249, 10.723], [11.054, 8.209, 4.903], [1.003, 12.489, 1.369], [11.367, 4.19, 4.326], [7.914, 11.524, 3.898], [7.885, 2.458, 9.297], [5.181, 7.111, 1.17], [6.411, 1.796, 7.598], [7.392, 11.269, 8.257], [3.785, 10.36, 8.786], [1.284, 1.789, 9.234], [2.683, 10.716, 1.353], [5.7, 7.9, 10.492], [4.453, 2.208, 11.696], [10.084, 6.915, 11.011], [6.633, 8.981, 1.075], [1.165, 1.276, 12.586], [6.306, 3.453, 12.493], [6.132, 3.557, 6.145], [12.015, 9.349, 1.296], [2.697, 3.104, 0.015], [12.57, 2.047, 10.893], [0.783, 12.916, 3.661], [0.954, 3.326, 7.19], [9.947, 6.657, 8.715], [3.988, 5.025, 8.859], [3.383, 6.338, 4.978], [9.519, 12.876, 2.801], [0.655, 5.77, 10.871], [4.161, 4.664, 6.532], [3.681, 3.577, 2.078], [1.503, 7.162, 3.469], [2.855, 9.088, 3.087], [5.074, 12.857, 11.699], [7.956, 2.793, 1.1], [0.647, 5.68, 7.29], [6.271, 2.439, 4.144], [11.518, 4.987, 8.171], [8.642, 11.286, 6.168], [0.269, 7.301, 5.508], [0.915, 5.857, 1.623], [0.795, 10.88, 4.838], [2.942, 10.144, 5.088], [10.76, 12.3, 6.165], [2.903, 0.799, 4.476], [12.845, 9.74, 8.626], [10.102, 5.968, 1.599], [9.974, 3.841, 0.631], [11.672, 3.334, 6.505], [7.913, 9.352, 3.0], [0.278, 9.562, 12.176], [11.982, 9.975, 3.585], [6.2, 5.812, 9.574], [12.728, 11.335, 6.947], [11.419, 12.283, 3.942], [2.316, 8.232, 6.22], [7.114, 4.144, 2.819], [0.388, 4.031, 3.021], [5.922, 9.38, 8.462], [3.813, 7.434, 12.194], [3.465, 11.29, 10.918], [4.307, 12.009, 5.348], [11.867, 4.193, 10.376], [12.254, 7.513, 11.569], [4.16, 1.464, 7.829], [10.433, 1.455, 7.029], [9.797, 4.679, 11.419], [4.652, 7.579, 3.406], [3.406, 12.248, 7.459]]}}, "structure_relaxed_by_dft": {"cubic_cell_side_angstrom": 12.934, "positions_angstrom": {"H": [[6.563, 12.072, 3.665], [8.503, 1.336, 10.104], [6.22, 12.914, 10.724], [9.0, 1.745, 6.675], [11.417, 11.717, 10.615], [10.56, 1.319, 8.504], [3.962, 11.453, 1.578], [7.956, 1.315, 1.343], [11.245, 3.038, 0.817], [8.438, 11.379, 9.28], [4.955, 0.676, 1.894], [5.536, 9.933, 1.35], [12.623, 11.896, 0.966], [7.077, 0.799, 6.765], [7.385, 1.406, 4.376], [8.867, 6.677, 1.088], [9.335, 1.391, 3.076], [11.459, 1.065, 10.653], [1.137, 0.898, 6.244], [9.637, 12.638, 1.319], [8.342, 9.711, 11.256], [10.653, 9.817, 0.81], [9.334, 8.856, 2.842], [9.947, 9.584, 9.517], [6.453, 12.397, 8.44], [10.336, 3.249, 3.666], [9.249, 3.953, 6.271], [9.013, 3.12, 8.563], [9.068, 7.855, 11.579], [6.177, 10.616, 11.511], [5.641, 12.498, 0.078], [0.349, 2.7, 2.284]], "Si": [[2.37, 4.2, 4.119], [6.987, 9.389, 11.761], [7.764, 6.299, 7.898], [2.66, 9.537, 12.286], [2.906, 2.653, 6.024], [6.743, 7.865, 4.392], [1.224, 0.137, 7.555], [2.089, 8.674, 8.505], [7.136, 8.181, 6.707], [9.371, 9.126, 6.412], [7.99, 5.854, 4.168], [12.804, 11.169, 10.529], [5.489, 4.817, 1.323], [10.245, 6.254, 3.864], [3.452, 2.783, 9.64], [2.219, 5.448, 12.553], [11.995, 7.072, 0.884], [8.029, 4.799, 6.196], [2.026, 6.385, 9.055], [10.621, 8.872, 8.383], [1.664, 12.735, 10.671], [4.473, 1.61, 2.956], [7.508, 4.254, 10.767], [11.034, 8.239, 4.893], [1.009, 12.472, 1.379], [11.313, 4.206, 4.29], [7.939, 11.54, 3.866], [7.912, 2.473, 9.337], [5.198, 7.093, 1.171], [6.427, 1.791, 7.662], [7.374, 11.242, 8.243], [3.791, 10.32, 8.78], [1.243, 1.921, 9.149], [2.683, 10.711, 1.354], [5.703, 7.88, 10.492], [4.43, 2.209, 11.731], [10.09, 6.939, 11.028], [6.65, 8.956, 1.092], [1.187, 1.242, 12.55], [6.282, 3.45, 12.532], [6.166, 3.52, 6.167], [12.006, 9.374, 1.296], [2.683, 3.091, 0.074], [12.568, 2.035, 10.872], [0.811, 0.003, 3.679], [0.958, 3.364, 7.087], [9.946, 6.666, 8.718], [3.999, 5.017, 8.841], [3.381, 6.319, 4.984], [9.557, 12.885, 2.786], [0.645, 5.729, 10.854], [4.181, 4.616, 6.511], [3.635, 3.599, 2.151], [1.47, 7.161, 3.488], [2.84, 9.087, 3.087], [5.074, 12.857, 11.681], [7.965, 2.778, 1.097], [0.638, 5.697, 7.273], [6.298, 2.406, 4.163], [11.512, 4.991, 8.164], [8.628, 11.303, 6.151], [0.223, 7.32, 5.533], [0.916, 5.862, 1.614], [0.827, 10.889, 4.865], [2.967, 10.136, 5.096], [10.742, 12.318, 6.175], [2.951, 0.763, 4.495], [12.857, 9.734, 8.614], [10.105, 5.98, 1.571], [9.994, 3.836, 0.64], [11.648, 3.35, 6.472], [7.935, 9.351, 3.009], [0.291, 9.564, 12.172], [11.996, 10.011, 3.591], [6.216, 5.786, 9.571], [12.716, 11.358, 6.955], [11.436, 12.312, 3.959], [2.294, 8.241, 6.216], [7.124, 4.113, 2.825], [0.324, 4.027, 2.98], [5.917, 9.33, 8.453], [3.816, 7.437, 12.199], [3.487, 11.266, 10.9], [4.359, 11.984, 5.389], [11.824, 4.173, 10.362], [12.287, 7.507, 11.553], [4.201, 1.379, 7.972], [10.416, 1.476, 7.028], [9.779, 4.71, 11.443], [4.625, 7.56, 3.392], [3.381, 12.212, 7.488]]}}, "run_times": ["melt and quenches on learned NEPs in LAMMPS, and an anneal on PET-MAD-S 1.6, 6 runs (123 atoms): 5,320 to 6,739 s each on 4 vCPUs (AMD EPYC).", "r²SCAN+rVV10 relaxation in VASP, 6 runs (123 atoms): 276 to 482 s each on 16 vCPUs (AMD EPYC, Intel Xeon).", "r²SCAN response to a field in VASP, 2 runs (123 atoms): 480 to 2,360 s each on 16 vCPUs (AMD EPYC, Intel Xeon).", "r²SCAN+rVV10 force constants in VASP, 2 runs (123 atoms): 620 to 671 s each on 16 vCPUs (AMD EPYC, Intel Xeon).", "r²SCAN+rVV10 elastic constants in VASP, 6 runs (123 atoms): 522 to 1,026 s each on 16 vCPUs (AMD EPYC, Intel Xeon).", "HSE06 levels in VASP, 4 runs (123 atoms): 78 to 216 s each on 16 vCPUs (AMD EPYC, Intel Xeon).", "r²SCAN optical spectrum in VASP, 4 runs (123 atoms): 214 to 565 s each on 16 vCPUs (AMD EPYC, Intel Xeon).", "r²SCAN response to a field in VASP, with no result, 2 runs: 41 to 95 s each on 16 vCPUs (AMD EPYC, Intel Xeon)."]}